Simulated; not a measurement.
{"formula": "Ca3Zn3Te2O12", "space_group": "Ia-3d", "property": "point defect", "of": {"defect": "N on O's site"}, "method": {"name": "r²SCAN supercell at one k-point, searched from several starting structures in PBEsol, corrected for its size, and set against HSE06's band edges", "program": "VASP 6.6.1, with our DFT code for the band edges and the permittivity, and pydefect 0.10.1 for the correction", "known_error": "Twenty-four acceptors' levels were 0.26 eV from measured ones on average, and mostly too deep; formation energies were 0.5 eV off for Schottky and Frenkel pairs, nearly all in halides, and a like calculation of neutral oxygen vacancies was 0.8 eV off."}, "notes": ["Charges from +1 to −1 were calculated, in a supercell of 80 atoms whose images lie 10.9 Å apart. There, at one mean-value k-point, away from Γ, VASP relaxed ten defect structures with PBEsol, and then, with r²SCAN, the best at each charge that the defect held. A relaxation stops, often at its first step in the second functional, once it is predicted to gain under 4 meV more in the first or 8 meV in the second, and that gain is counted. One that runs out of steps may have up to 50 meV left. The size correction (after Kumagai and Oba) uses a static permittivity of 10.1.", "N₂ and O₂ are taken as no richer than at 1000 K and 1 bar, and all else is at 0 K.", "Each charge's spin was chosen at a k-point that splits degenerate levels, and in PBEsol unless another came close there, so a higher one may be the true one. Only the nearest neighbours are listed, so longer bonds may be left out. HSE06 often makes so wide a gap too narrow, by a few tenths of an eV or, in the widest, by over 2 eV, so levels may lie further from one edge or both than is given, and one just inside the true gap may be missed. The edges' error also passes into the formation energies of charged states, and of those with a shallow or localised carrier.", "The remaining notes are on the crystal's structure and ground state.", "The gap in r²SCAN is typically 20 to 30% too narrow, by our tests."], "values": {"host_band_gap_eV": 4.23, "stable_charges": [1, 0, -1], "transition_levels": [{"charges": "+1/0", "above_valence_band_eV": 1.35, "below_conduction_band_eV": 2.88}, {"charges": "0/-1", "above_valence_band_eV": 2.64, "below_conduction_band_eV": 1.59}], "formation_energy_with_fermi_level_at_valence_band_top_eV": {"+1": 2.39, "0": 3.74, "-1": 6.38}, "formation_energy_with_fermi_level_in_mid_gap_eV": 3.74, "growth_for_these_energies": {"favours_the_defect": "most", "chemical_potentials_from_elements_at_0_K_eV": {"N": -1.03, "O": -2.02}, "in_equilibrium_with": ["N₂ gas at 1000 K and 1 bar", "elemental Te", "solid Ca₃TeO₆ (structure by analogy)", "solid ZnO from the Materials Project"]}, "unpaired_electrons": {"+1": 2, "0": 1, "-1": 0}, "capture_of_a_carrier": {"charge_before": -1, "captures": "hole", "zero_phonon_line_eV": 2.64, "relaxation_energy_eV": 0.99, "mean_phonon_energy_meV": 54, "huang_rhys_factor": 18.3, "classical_barrier_to_nonradiative_capture_eV": 0.68, "emission_peak_if_radiative_eV": 1.65, "emission_width_at_300_K_eV": 0.62}}, "structure": {"cell": {"a": 12.575}, "sites": [["Ca", "24c", 0.125, 0, 0.25], ["Zn", "24d", 0.375, 0, 0.25], ["Te", "16a", 0, 0, 0], ["O", "96h", 0.0268, 0.0499, 0.6429]], "relaxed_in": "r²SCAN", "starting_structure": "a measured one from the Crystallography Open Database"}, "ground_state": {"method": "r²SCAN", "program": "our DFT code", "energy_above_hull_meV_per_atom": 0, "magnetic_order": "none"}, "notes_on_the_results": {"notes": ["Aligned by the mean electrostatic potential, HSE06's valence-band top lies 0.88 eV below r²SCAN's, and its conduction-band bottom 0.35 eV above r²SCAN's, whose gap is 3.00 eV with the supercell's settings. These values leave out spin–orbit coupling, which hardly changes the ground state's gap. Unless it is said below, a deep level stays put while those edges move, so its depth changes by that edge's shift.", "At a charge of −1, it has 1 Zn at 1.87 Å, 1 Te at 1.91 Å and 2 Ca at 2.39 Å, where O had 1 Zn at 1.93 Å, 1 Te at 1.93 Å and 2 Ca at 2.42 to 2.55 Å. At a charge of 0, with one unpaired electron and 77% of the atoms' spin on one N, it has 1 Zn at 1.92 Å, 1 Te at 2.00 Å and 2 Ca at 2.52 to 2.57 Å, where O had 1 Zn at 1.93 Å, 1 Te at 1.93 Å and 2 Ca at 2.42 to 2.55 Å. At a charge of +1, with two unpaired electrons and 70% of the atoms' spin on one N, it has 1 Zn at 1.96 Å, 1 Te at 2.06 Å and 2 Ca at 2.68 to 2.81 Å, where O had 1 Zn at 1.93 Å, 1 Te at 1.93 Å and 2 Ca at 2.42 to 2.55 Å.", "At a charge of −1 the defect can capture a hole from the valence-band top, which frees 2.64 eV. The atoms then move, by 2.3 amu^½ Å in mass-weighted distance, and give 0.99 eV to phonons, so the emission peaks at 1.65 eV. Of that relaxation, 0.35 eV is the correction for the cell's size, mostly for the ions' polarisation beyond it. The motion and its forces are only those within the cell. By the forces that set off that motion, the phonons' mean energy is 54 meV, and so the Huang–Rhys factor is 18. That makes the band 0.55 eV wide at half its height in the cold, and 0.62 eV at 300 K. The two states' parabolas cross 0.68 eV up, which is the classical barrier to capture without light. Any error in HSE06's gap passes into these energies. Stiff modes rule the phonons' mean energy, so the Huang–Rhys factor is a lower bound. The hole is taken from its band's edge, though by this method it first traps itself in this crystal, by 0.45 eV, which would lower the zero-phonon line by as much. In our tests in GaN, this method's emission peaks were 0.15 to 0.9 eV too low."]}, "run_times": {"this_property": ["Our DFT code, r²SCAN single point (80 atoms, 3×3×3 k-mesh): 11 s on 16 vCPUs (AMD EPYC).", "Our DFT code, HSE06 single point (80 atoms, 2×2×2 k-mesh): 2.8 min on 32 vCPUs (AMD EPYC).", "Our DFT code, r²SCAN single point with band energies (80 atoms, 3×3×3 k-mesh, bands at 4 k-points): 17 s on 16 vCPUs (AMD EPYC).", "Our DFT code, r²SCAN DFPT Γ-point phonons, permittivity and Born charges with their ground state (80 atoms, 3×3×3 k-mesh, further k-points of its own for the field's response): 24 min on 16 vCPUs (Intel Xeon).", "pydefect, finite-size charge corrections, 10 runs: 2 s each on 4 vCPUs (Intel Xeon), summing to 20 s.", "Its runs, timed or not, include those on the perfect crystal, and any on an element, but not those behind its hull of competing phases."]}}